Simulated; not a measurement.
{"formula": "RbIn5S8", "space_group": "C2/m", "property": "point defect", "of": {"defect": "Ba on Rb's site"}, "method": {"name": "HSE06 supercell at one k-point, with the atoms held where r²SCAN left them after a search in PBEsol, and corrected for its size", "program": "VASP 6.6.1, with our DFT code for the band gap and the permittivities, and pydefect 0.10.1 for the correction"}, "notes": ["Charges from +1 to −1 were calculated, in a supercell of 56 atoms whose images lie 11.2 Å apart. There, at one mean-value k-point, away from Γ, VASP relaxed eleven defect structures with PBEsol, and then, with r²SCAN, the best at each charge that the defect held. A relaxation stops, often at its first step in the second functional, once it is predicted to gain under 4 meV more in the first or 8 meV in the second, and that gain is counted. One that runs out of steps may have up to 50 meV left. The size correction (after Kumagai and Oba) uses a static permittivity of 16 to 29 by axis.", "Only the nearest neighbours are listed, so longer bonds may be left out.", "A shallow level's depth isn't the hybrid's own, since the model takes its mass and permittivity from the study in r²SCAN.", "The remaining notes are on the crystal's structure and ground state.", "The gap in r²SCAN is typically 20 to 30% too narrow, by our tests."], "caution": "Some of these results are doubtful; see the notes after them.", "values": {"host_band_gap_eV": 2.33, "stable_charges": [1, 0], "transition_levels": [{"charges": "+1/0", "above_valence_band_eV": 2.33, "below_conduction_band_eV": 0.0, "kind": "shallow donor"}]}, "structure": {"cell": {"a": 19.122, "b": 3.883, "c": 9.346, "beta": 103.11}, "sites": [["Rb", "2a", 0, 0, 0], ["In", "2d", 0, 0.5, 0.5], ["In", "4i", 0.1484, 0, 0.4224], ["In", "4i", 0.2111, 0, 0.8389], ["S", "4i", 0.0837, 0, 0.6313], ["S", "4i", 0.2634, 0, 0.3469], ["S", "4i", 0.3345, 0, 0.0209], ["S", "4i", 0.4264, 0, 0.705]], "relaxed_in": "r²SCAN", "starting_structure": "a calculated one from the Materials Project"}, "ground_state": {"method": "r²SCAN", "program": "our DFT code", "energy_above_hull_meV_per_atom": 0, "magnetic_order": "none"}, "notes_on_the_results": {"notes": ["VASP then ran HSE06 on two of the defect's structures and on the perfect cell, with the atoms held. Those are the states that were stable in r²SCAN or might become so, and the hybrid hasn't tested any other charge. The valence-band top is the perfect cell's highest level, moved by r²SCAN's step from its k-point to the true top, and the gap of 2.3 eV is HSE06's by our DFT code.", "As the Fermi level rises through the gap, the defect's charge goes from +1 to 0. (+1/0) is shallow: no deeper state of its electron was found, and a hydrogen-like model with a calculated band mass of 0.21 free-electron masses binds it by under 0.01 eV. No negative state was found to be stable in the gap.", "Counting from the valence-band top, the study from r²SCAN's energies, in the same gap, has (+1/0) shallow, under 0.01 eV from the conduction-band bottom by a hydrogen-like model.", "At a charge of +1, it has 7 S at 3.18 to 3.47 Å, where Rb had 10 S at 3.40 to 4.12 Å and 2 Rb at 3.88 Å (of which 2 Rb are now 4.17 Å away and 3 S are now 4.38 to 4.77 Å away), and lies 0.7 Å off the site.", "In HSE06 some of the charge is in a band at a charge of 0, so that state is left out.", "At a charge of −1 the extra electrons spread widely from each of the search's usual starting structures that settled in PBEsol, whose conduction band lies too low. So four distorted starting structures were relaxed again at a k-point where that band lies 0.19 eV higher. None gave a settled structure with those electrons localised in the gap. A DX centre isn't ruled out.", "These further numbers aren't settled. A state at a charge of 0 isn't counted, since some of the charge is in a band. If it is counted, then by HSE06's own states, at +1 and 0, (+1/0) lies 0.46 eV inside the conduction band. The energy of so spread an electron depends on the cell. At its one k-point, the perfect crystal's lowest empty level lies 0.60 eV above the conduction-band bottom, and the electron gains up to 0.10 eV by exchange with itself."], "on_the_method": {"known_error": "Twenty donors' levels were 0.13 eV from measured ones on average, but the eight deeper than 0.1 eV were 0.3 off and the worst 1.2."}}, "run_times": {"this_property": ["Our DFT code, r²SCAN single point (14 atoms, 24 k-points): 11 s on 4 vCPUs (Intel Xeon).", "Our DFT code, HSE06 single point with band energies (14 atoms, 36 k-points, bands at 3 k-points): 2.3 min on 16 vCPUs (Intel Xeon).", "Our DFT code, r²SCAN single point with band energies (14 atoms, 60 k-points, bands at 4 k-points): 16 s on 4 vCPUs (Intel Xeon).", "Our DFT code, r²SCAN DFPT Γ-point phonons, permittivity and Born charges with their ground state (14 atoms, 60 k-points, further k-points of its own for the field's response): 54 s on 16 vCPUs (AMD EPYC).", "Our DFT code, r²SCAN DFPT Γ-point phonons with their ground state (14 atoms, 192 k-points): 65 s on 16 vCPUs (AMD EPYC).", "pydefect, finite-size charge corrections, 16 runs: 2 to 3 s each on 4 vCPUs, summing to 36 s.", "Its runs, timed or not, include those on the perfect crystal, and the semilocal search for the defect's structures."]}}